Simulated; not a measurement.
{"formula": "LaBSe3", "space_group": "Pna2_1", "property": "piezoelectric response", "method": {"name": "r²SCAN, from the Berry phases and stresses of strained cells, the Born charges and the vibrations at Γ, at 0 K", "program": "dft", "known_error": "In our tests of r²SCAN on three crystals like wurtzite, d₃₃ was 2 to 20% from the measured one, and a soft crystal's coefficients, or those whose electrons' and atoms' parts largely cancel, can be much further off."}, "notes": ["The coefficients are the independent ones of one domain, in Voigt's notation, with x along a and y in the plane of a and b. e is for a held strain, and d for a free crystal. Both change sign in the inverted crystal.", "The remaining notes are on the crystal's structure and ground state.", "The gap in r²SCAN is typically 20 to 30% too narrow, by our tests."], "values": {"largest_longitudinal_e_C_per_m2": 0.28, "largest_longitudinal_d_pC_per_N": 5.6, "largest_shear_d_pC_per_N": 10.2, "size_of_hydrostatic_d_pC_per_N": 2.3, "largest_longitudinal_g_mV_m_per_N": 45.1, "largest_thickness_coupling_k2_percent": 0.9, "largest_shear_thickness_coupling_k2_percent": 2.4, "largest_clamped_film_e31f_C_per_m2": 0.32, "largest_harvesting_figure_GPa": 0.83, "e_C_per_m2": {"e15": -0.29, "e24": -0.12, "e31": -0.17, "e32": -0.16, "e33": 0.06}, "d_pC_per_N": {"d15": -10.2, "d24": -3.7, "d31": -5.9, "d32": -0.3, "d33": 3.9}, "elastic_constants_GPa": {"C11": 53.1, "C12": 44.6, "C13": 39.3, "C22": 73.8, "C23": 32.5, "C33": 77.5, "C44": 33.1, "C55": 28.5, "C66": 22.0}}, "structure": {"cell": {"a": 8.108, "b": 6.341, "c": 9.466}, "sites": [["La", "4a", 0.1146, 0.0724, 0], ["B", "4a", 0.1463, 0.5983, 0.1705], ["Se", "4a", 0.0001, 0.5964, 0.0085], ["Se", "4a", 0.175, 0.8422, 0.2949], ["Se", "4a", 0.2013, 0.8634, 0.703]], "relaxed_in": "r²SCAN", "starting_structure": "a calculated one from the Open Quantum Materials Database"}, "ground_state": {"method": "r²SCAN", "program": "dft", "energy_above_hull_meV_per_atom": 39, "magnetic_order": "none"}, "notes_on_the_results": {"notes": ["The longitudinal e is largest in size along (x, y, z) = (0.83, 0.00, 0.56), at −0.28 C/m². Of that, +0.14 comes from the electrons with the atoms held, and −0.42 from the atoms' shifts.", "A plate's most nearly longitudinal thickness vibration has a coupling k² of up to 0.9%, with the plate's normal along (x, y, z) = (0.90, 0.00, 0.43). Along it, the static permittivity with the cell held is 13.6, and the stiffness against stretching is 67 GPa. A shear thickness vibration's k² is up to 2.4%, with the normal along a. Its motion is along (x, y, z) = (0.00, 0.00, 1.00), with an e of 0.29 C/m² in size and a stiffness at zero field of 28.5 GPa. The static permittivity along that normal is 13.6.", "In a film that its substrate holds in the plane, the transverse coefficient e₃₁,f, which is the charge on its faces for a stretch in the plane, is up to 0.32 C/m² in size, with the film's normal along (x, y, z) = (0.84, 0.00, 0.54). With that normal, e₃₁,f is +0.32 C/m² for a stretch along (x, y, z) = (−0.54, 0.00, 0.84), against +0.07 for one across that. Of the +0.32, +0.02 comes from the electrons with the atoms held, and +0.30 from the atoms' shifts. The harvesting figure e₃₁,f²/ε is up to 0.83 GPa, with the normal along (x, y, z) = (0.84, 0.00, 0.54), where the film's relative permittivity is 13.8.", "In size, the largest longitudinal d is 5.6 pC/N, along (x, y, z) = (0.85, 0.00, 0.52). The largest voltage coefficient g of a plate with electrodes on its faces, which is d over the free crystal's permittivity, both along its normal, is 45.1 mV m/N, along (x, y, z) = (0.85, 0.00, 0.52). The largest shear coefficient of any cut is 10.2 pC/N in size, with the field along a, and the shear in a plane that contains the field. The hydrostatic coefficient, which is the polarisation that an equal pressure on all sides gives, is 2.3 pC/N in size. For a field along the polar axis, in whichever sense gives the larger result, the least of the three principal strain coefficients is −3.9 pC/N."]}, "run_times": {"this_property": ["r²SCAN DFPT Γ-point phonons, permittivity and Born charges with their ground state (20 atoms, 36 k-points, further k-points of its own for the field's response): 93 s on 16 vCPUs (AMD EPYC).", "r²SCAN single point with Berry-phase polarisation, 7 runs (20 atoms, 36 k-points): 29 to 57 s each on 4 vCPUs (Intel Xeon), summing to 5.4 min.", "Together these used 46 vCPU-minutes."]}}